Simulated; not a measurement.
{"formula": "NdRu4B4", "space_group": "I4_1/acd", "property": "Bader charges", "method": {"name": "r²SCAN, with Bader's analysis of the density", "program": "our DFT code", "known_error": "In our tests on ten compounds of lanthanides with 4f in the core, our DFT code's charge on the lanthanide was 0.03 to 0.08 e higher than VASP's, and no other element's differed by more."}, "notes": ["A Bader charge is not an oxidation state: in a salt it's usually smaller, and in an alloy it also counts how the atoms share the space.", "Our own script averages the atoms' charges, and gives any maximum of the density on a bond between two like atoms of a non-metal or metalloid to those atoms.", "Electrons between the atoms, as in an electride, count as an atom's unless the density has a maximum there.", "The remaining notes are on the crystal's structure and ground state.", "A real form can lie above another if it is made at high pressure or temperature. DFT can also misrank two forms, as r²SCAN puts rutile above anatase, and hcp Co above bcc.", "Nd is calculated as trivalent, with its 4f electrons held in the core, so their moment and levels are left out. Its PAW file is pslibrary's, regenerated with an added f projector that was set by agreement with VASP."], "caution": "The crystal's structure or ground state is in some doubt; see the notes after the results.", "values": {"mean_charges_e": {"Nd": 1.63, "Ru": -0.15, "B": -0.25}, "mean_basin_volumes_Å3": {"Nd": 16.1, "Ru": 14.6, "B": 8.0}}, "structure": {"origin_choice": 2, "cell": {"a": 7.513, "c": 15.078}, "sites": [["Nd", "8b", 0, 0.25, 0.125], ["Ru", "32g", 0.1154, 0.1049, 0.4365], ["B", "32g", 0.1439, 0.0837, 0.2935]], "relaxed_in": "r²SCAN", "starting_structure": "a calculated one from the Materials Project"}, "ground_state": {"method": "r²SCAN", "program": "our DFT code", "energy_above_hull_meV_per_atom": 36, "magnetic_order_without_4f_moments": "none"}, "notes_on_the_results": {"notes": ["The remaining notes are on the crystal's structure and ground state.", "Another structure of this formula, one built by analogy with a form of NdOs₄B₄, in space group P4_2/n, lies 35 meV per atom below the crystal."]}, "run_times": {"this_property": ["Our DFT code, r²SCAN single point with Bader charges (36 atoms, 200 k-points): 29 s on 16 vCPUs (AMD EPYC)."]}}